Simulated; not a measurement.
{"material": "Fm-3m NdTe(100) on C2/m CuAl(001)", "family": "joints between two conductors", "design": {"substrate": "CuAl", "film": "NdTe", "fit": 1}, "method": "One abrupt interface between two stoichiometric slabs in vacuum, at 0 K, with the film strained to the substrate. Indices are on the axes of each space group's standard setting. Each crystal was relaxed beforehand in r²SCAN+rVV10 in VASP. The learned potential PET-MAD ranked its faces and endings, and with D3 chose the arrangement, and but for magnetic metals and some other magnets set the film's thinning and inner displacements and each slab's far face, which DFT holds as they are. r²SCAN+rVV10 in our DFT code (PAW, 480 eV, dipole correction) relaxed up to 6 Å on each side of the interface, and the same atoms of each slab alone, for up to three pairs of endings. The values are those of the pair with the highest work of separation less the cost of its two cuts, which is the potential's less what the bare slabs gain in DFT.", "check_against_measurements": {"summary": "The works were compared with published values for 30 pairs. The 6 pairs of solid elements, whose values rest on estimated surface energies, were 0.27 J/m² off (root mean square), but the 24 of a metal on a carbide, nitride or boride, mostly measured as liquid drops and then raised by 28% (the median by which the solid metals' calculated surface energies exceed their liquids' measured surface tensions), were 1.3 J/m² too high on average, and their differences hardly beat predicting none (1.15 against 1.26 J/m²). The work functions of 41 faces, nearly all of elements, were 0.31 eV off, and 0.11 eV too low on average. Works between other compounds, and the distance, are unchecked. About a fifth of the library was added after this comparison: most of its magnets, ordered alloys and semimetals, every crystal of over 24 atoms, and those with Pr, Nd or a noble gas.", "properties": {"work of separation": {"bar": "missed, with an error in a change of 1.18 J/m², against a bar of 0.45 and 1.44 for predicting no change", "least_change_taken_as_resolved": "1.45 J/m²"}, "contact potential": {"bar": "missed, with an error in a change of 0.41 eV, against a bar of 0.30 and 0.82 for predicting no change", "least_change_taken_as_resolved": "0.45 eV"}}}, "warnings": ["The 4f electrons of Nd are held in the core, as for a trivalent atom, by pslibrary's PAW files with an added f projector that was set by agreement with VASP.", "Nothing tests how far the two crystals would react in time, or whether this interface could be grown. Other faces, endings or oxygen contents can give very different values."], "caution": "Some of these results are doubtful; see the notes after them.", "substrate": {"formula": "CuAl", "space_group": "C2/m", "lattice_lengths_A": [11.932, 4.062, 6.834], "face": "(001)", "cells_in_the_ending": 1, "outer_planes_before_relaxing": "Cu₂, Al₂ at 1.4 Å, Al at 1.7 Å, Cu₂ at 3.0 Å", "on_the_relaxed_bare_face": "each element's outermost atom lies at a depth of 0.0 Å for Cu and 1.1 Å for Al", "bare_work_function_eV": 4.47}, "film": {"formula": "NdTe", "space_group": "Fm-3m", "lattice_lengths_A": [6.339, 6.339, 6.339], "face": "(100)", "cells_in_the_ending": 1, "outer_planes_before_relaxing": "NdTe, NdTe at 3.2 Å", "on_the_relaxed_bare_face": "each element's outermost atom lies at a depth of 0.0 Å for Te and 0.5 Å for Nd", "note": "The lattice lengths are the unstrained crystal's, and the bare levels the strained film's.", "bare_work_function_eV": 3.01}, "fit": "6 cells of NdTe(100) on 5 of CuAl(001), with [001] along [110], in 121.2 Å² and 198 atoms; the film is strained by +1.3% and −0.8% in the plane and +0.2% along its normal", "values": {"work_of_separation_J_per_m2": 1.7, "shortest_distance_across_A": 2.61, "contact_potential_eV": -1.46}, "standard_errors": {}, "definitions": {"work_of_separation_J_per_m2": "The energy to part the interface into two relaxed slabs, with the film still strained.", "shortest_distance_across_A": "The shortest distance between an atom of the substrate and one of the film.", "contact_potential_eV": "The film's work function less the substrate's, on the bare faces that join."}, "search": ["the learned potential PET-MAD, with D3's dispersion, relaxed 30 placings of 3 pairs of endings, and has a work of separation of 1.71 J/m² for this one", "CuAl ends, before relaxing and in one cell of its face, in Cu₂, Al₂ at 1.4 Å, Al at 1.7 Å, Cu₂ at 3.0 Å", "NdTe ends, before relaxing and in one cell of its face, in NdTe, NdTe at 3.2 Å", "the potential has no spin, and was given La in place of Nd"], "other_endings": ["in the same DFT with CuAl ending in Cu₂, CuAl₂ at 1.3 Å, Cu₂ at 2.7 Å, which ranks 0.18 J/m² behind: contact potential −1.77 eV and work of separation 1.64 J/m², with a bare work function of 4.78 eV for CuAl and Nd–Cu nearest across (its joined cell's furthest atom, of Nd, moved 0.93 Å)", "in the same DFT with CuAl ending in CuAl₂, Cu₂ at 1.3 Å, Al₂ at 2.7 Å, which ranks 0.46 J/m² behind: contact potential −1.00 eV and work of separation 1.25 J/m², with a bare work function of 4.01 eV for CuAl and Nd–Cu nearest across (its joined cell's furthest atom, of Al, moved 1.28 Å; less sure, for a rearranged joined cell)"], "bonding": "shortest distance across 2.61 Å (Nd–Cu, the film's atom first); contacts within 1.17 times their covalent radii and 0.7 Å of both atoms' shortest: Nd–Cu 13.2 per nm² at 2.61–3.26 Å, Te–Cu 6.6 per nm² at 2.69–3.00 Å, Te–Al 0.8 per nm² at 2.86 Å, Nd–Al 9.1 per nm² at 3.10–3.59 Å", "structure": {"cell_A": [[-2.031, 5.966, 0.0], [-18.28, -5.966, 0.0], [0.0, 0.0, 40.96]], "symbols": "Al Cu Al Cu Cu Al Al Al Cu Cu Al Cu Al Cu Cu Al Al Al Cu Cu Al Cu Al Cu Cu Al Al Al Cu Cu Al Cu Al Cu Cu Al Al Al Cu Cu Al Cu Al Cu Cu Al Al Al Cu Cu Al Cu Al Cu Cu Al Al Al Cu Cu Al Cu Al Cu Cu Al Al Al Cu Cu Al Cu Al Cu Cu Al Al Al Cu Cu Al Cu Al Cu Cu Al Al Al Cu Cu Al Cu Al Cu Cu Al Al Al Cu Cu Al Cu Al Cu Cu Al Al Al Cu Cu Al Cu Al Cu Cu Al Al Al Cu Cu Al Cu Al Cu Cu Al Al Al Cu Cu Al Cu Al Cu Cu Al Al Al Cu Cu Al Cu Al Cu Cu Al Al Al Cu Cu Nd Te Nd Te Nd Te Nd Te Nd Te Nd Te Nd Te Nd Te Nd Te Nd Te Nd Te Nd Te Nd Te Nd Te Nd Te Nd Te Nd Te Nd Te Nd Te Nd Te Nd Te Nd Te Nd Te Nd Te", "substrate_atoms": 150, "positions_from_the_learned_potential_A": [[-14.22, 1.69, 6.68], [-12.19, 0.29, 6.69], [-10.16, -1.08, 6.83], [-12.19, 2.49, 7.83], [-12.19, -1.93, 7.88], [-12.19, 0.19, 9.17], [-12.19, -3.76, 9.42], [-10.16, -1.79, 9.66], [-14.22, 0.32, 10.88], [-12.19, 1.93, 10.91], [-12.19, -0.39, 12.17], [-10.16, -1.84, 12.19], [-12.19, -3.28, 12.22], [-14.22, 0.35, 13.47], [-12.19, 1.99, 13.54], [-10.16, -1.9, 14.78], [-12.19, 0.11, 15.0], [-12.19, -3.84, 15.21], [-12.19, -1.76, 16.46], [-10.16, -0.12, 16.53], [-10.16, -2.48, 17.76], [-12.19, -3.92, 17.81], [-12.2, 0.62, 17.86], [-12.2, -1.77, 19.1], [-10.14, -0.12, 19.03], [-14.04, 1.86, 20.39], [-10.14, -1.9, 20.59], [-11.95, 0.1, 20.8], [-12.05, 2.18, 22.02], [-12.23, -2.14, 21.82], [-10.16, 1.69, 6.68], [-8.13, 0.29, 6.69], [-6.1, -1.08, 6.83], [-8.13, 2.49, 7.83], [-8.13, -1.93, 7.88], [-8.12, 0.19, 9.17], [-10.16, 2.21, 9.42], [-6.1, -1.79, 9.66], [-10.16, 0.32, 10.88], [-8.13, 1.93, 10.91], [-8.12, -0.39, 12.17], [-6.09, -1.84, 12.19], [-10.16, 2.68, 12.22], [-10.16, 0.35, 13.47], [-8.12, 1.99, 13.54], [-6.09, -1.9, 14.78], [-8.12, 0.11, 15.0], [-10.16, 2.12, 15.21], [-8.12, -1.76, 16.46], [-6.09, -0.12, 16.53], [-8.12, 3.5, 17.77], [-10.16, 2.06, 17.74], [-8.11, 0.64, 17.83], [-8.11, -1.71, 19.03], [-6.07, -0.06, 19.11], [-10.03, 1.96, 20.24], [-6.04, -1.86, 20.65], [-8.09, 0.05, 20.82], [-8.23, 2.16, 22.01], [-8.11, -2.18, 21.69], [-6.1, 1.69, 6.68], [-4.07, 0.29, 6.69], [-4.07, 4.88, 6.83], [-4.07, 2.49, 7.83], [-6.1, 4.04, 7.88], [-4.06, 0.19, 9.17], [-6.09, 2.21, 9.42], [-4.07, 4.18, 9.66], [-6.09, 0.32, 10.88], [-4.06, 1.93, 10.91], [-4.06, -0.39, 12.17], [-4.06, 4.13, 12.19], [-6.09, 2.68, 12.22], [-6.09, 0.35, 13.47], [-4.06, 1.99, 13.54], [-4.06, 4.07, 14.78], [-4.06, 0.11, 15.0], [-6.09, 2.12, 15.21], [-6.09, 4.2, 16.46], [-2.03, -0.12, 16.53], [-4.07, 3.5, 17.78], [-6.09, 2.07, 17.81], [-4.06, 0.64, 17.83], [-6.1, 4.25, 19.07], [-2.04, -0.11, 19.08], [-6.14, 1.98, 20.47], [-4.09, 4.08, 20.64], [-4.07, 0.08, 20.8], [-4.08, 2.16, 22.01], [-6.09, 3.82, 22.04], [-2.04, 1.69, 6.68], [-18.29, -5.68, 6.69], [-18.29, -1.08, 6.83], [-18.28, -3.47, 7.83], [-2.04, 4.04, 7.88], [-18.28, -5.78, 9.17], [-2.03, 2.21, 9.42], [-18.28, -1.79, 9.66], [-2.03, 0.32, 10.88], [-18.28, -4.03, 10.91], [-2.03, 5.57, 12.17], [-18.28, -1.84, 12.19], [-2.03, 2.68, 12.22], [-2.03, 0.35, 13.47], [-18.28, -3.98, 13.54], [-18.28, -1.9, 14.78], [-18.28, -5.85, 15.0], [-2.03, 2.12, 15.21], [-2.03, 4.2, 16.46], [-18.28, -0.12, 16.53], [-18.27, -2.49, 17.78], [-2.03, 2.06, 17.81], [-18.29, -5.33, 17.82], [-2.03, 4.22, 19.05], [-18.32, -0.16, 19.04], [-2.04, 1.97, 20.38], [-18.34, -1.85, 20.7], [-0.02, 0.01, 20.8], [-18.22, -3.84, 22.0], [-2.05, 3.75, 22.02], [-16.26, -4.28, 6.68], [-16.26, 0.29, 6.69], [-14.22, -1.08, 6.83], [-14.22, -3.47, 7.83], [-16.25, -1.93, 7.88], [-16.25, 0.19, 9.17], [-16.25, -3.76, 9.42], [-14.22, -1.79, 9.66], [-18.28, 0.32, 10.88], [-14.22, -4.03, 10.91], [-16.25, -0.39, 12.17], [-14.22, -1.84, 12.19], [-16.25, -3.28, 12.22], [-18.28, 0.35, 13.47], [-14.22, -3.98, 13.54], [-14.22, -1.9, 14.78], [-16.25, 0.11, 15.0], [-16.25, -3.84, 15.21], [-16.25, -1.76, 16.46], [-14.22, -0.12, 16.53], [-14.21, -2.48, 17.73], [-16.24, -3.91, 17.79], [-16.23, 0.59, 17.81], [-16.25, -1.74, 19.09], [-14.19, -0.25, 19.14], [-16.45, -3.99, 20.32], [-14.22, -0.77, 21.66], [-16.37, 0.28, 20.57], [-14.22, -2.91, 20.31], [-16.26, -2.03, 21.81], [-17.23, -4.96, 33.83], [-18.24, -1.98, 34.28], [-18.24, -1.98, 30.92], [-17.23, -4.97, 30.74], [-17.26, -4.91, 27.62], [-18.28, -1.94, 27.59], [-18.34, -1.81, 24.29], [-17.33, -4.81, 24.37], [-5.04, -0.99, 33.83], [-6.06, 2.0, 34.28], [-6.06, 1.99, 30.92], [-5.04, -0.99, 30.74], [-5.01, -1.08, 27.62], [-6.03, 1.9, 27.59], [-6.07, 1.74, 24.3], [-4.93, -1.18, 24.45], [-3.01, 2.99, 33.83], [-1.99, 0.01, 34.28], [-2.0, 0.01, 30.92], [-3.01, 2.99, 30.74], [-3.03, 2.97, 27.63], [-1.99, -0.0, 27.53], [-2.04, 0.05, 23.35], [-3.08, 2.98, 24.42], [-11.13, -2.97, 33.83], [-12.15, 0.01, 34.28], [-12.15, 0.01, 30.92], [-11.13, -2.98, 30.74], [-11.12, -3.02, 27.58], [-12.14, -0.04, 27.56], [-12.19, -0.11, 24.21], [-11.24, -3.12, 24.33], [-9.1, 1.0, 33.83], [-8.09, -1.98, 34.28], [-8.09, -1.98, 30.92], [-9.1, 1.0, 30.74], [-9.08, 0.94, 27.54], [-8.08, -2.04, 27.63], [-8.1, -2.09, 24.39], [-9.13, 0.9, 24.3], [-15.2, -0.99, 33.83], [-14.18, -3.97, 34.28], [-14.18, -3.97, 30.92], [-15.2, -0.99, 30.74], [-15.2, -1.0, 27.63], [-14.18, -3.98, 27.54], [-14.24, -4.06, 23.24], [-15.26, -1.05, 24.47]], "relaxed_positions_A": [[-14.22, 1.69, 6.68], [-12.19, 0.29, 6.69], [-10.16, -1.08, 6.83], [-12.19, 2.49, 7.83], [-12.19, -1.93, 7.88], [-12.19, 0.19, 9.17], [-12.19, -3.76, 9.42], [-10.16, -1.79, 9.66], [-14.22, 0.32, 10.88], [-12.19, 1.93, 10.91], [-12.19, -0.39, 12.17], [-10.16, -1.84, 12.19], [-12.19, -3.28, 12.22], [-14.22, 0.35, 13.47], [-12.19, 1.99, 13.54], [-10.16, -1.9, 14.78], [-12.19, 0.11, 15.0], [-12.19, -3.84, 15.21], [-12.19, -1.76, 16.46], [-10.16, -0.12, 16.53], [-10.17, -2.46, 17.79], [-12.18, -3.92, 17.82], [-12.21, 0.6, 17.84], [-12.19, -1.75, 19.12], [-10.15, -0.1, 19.05], [-14.16, 1.93, 20.46], [-10.17, -1.82, 20.68], [-12.02, 0.16, 20.79], [-12.09, 2.22, 22.07], [-12.26, -2.04, 21.9], [-10.16, 1.69, 6.68], [-8.13, 0.29, 6.69], [-6.1, -1.08, 6.83], [-8.13, 2.49, 7.83], [-8.13, -1.93, 7.88], [-8.12, 0.19, 9.17], [-10.16, 2.21, 9.42], [-6.1, -1.79, 9.66], [-10.16, 0.32, 10.88], [-8.13, 1.93, 10.91], [-8.12, -0.39, 12.17], [-6.09, -1.84, 12.19], [-10.16, 2.68, 12.22], [-10.16, 0.35, 13.47], [-8.12, 1.99, 13.54], [-6.09, -1.9, 14.78], [-8.12, 0.11, 15.0], [-10.16, 2.12, 15.21], [-8.12, -1.76, 16.46], [-6.09, -0.12, 16.53], [-8.12, 3.52, 17.79], [-10.16, 2.06, 17.77], [-8.11, 0.63, 17.83], [-8.11, -1.72, 19.06], [-6.08, -0.03, 19.13], [-10.06, 1.93, 20.33], [-6.02, -1.83, 20.68], [-8.07, 0.09, 20.84], [-8.2, 2.2, 22.07], [-8.1, -2.15, 21.68], [-6.1, 1.69, 6.68], [-4.07, 0.29, 6.69], [-4.07, 4.88, 6.83], [-4.07, 2.49, 7.83], [-6.1, 4.04, 7.88], [-4.06, 0.19, 9.17], [-6.09, 2.21, 9.42], [-4.07, 4.18, 9.66], [-6.09, 0.32, 10.88], [-4.06, 1.93, 10.91], [-4.06, -0.39, 12.17], [-4.06, 4.13, 12.19], [-6.09, 2.68, 12.22], [-6.09, 0.35, 13.47], [-4.06, 1.99, 13.54], [-4.06, 4.07, 14.78], [-4.06, 0.11, 15.0], [-6.09, 2.12, 15.21], [-6.09, 4.2, 16.46], [-2.03, -0.12, 16.53], [-4.07, 3.52, 17.8], [-6.09, 2.07, 17.81], [-4.06, 0.63, 17.84], [-6.09, 4.24, 19.08], [-2.04, -0.09, 19.1], [-6.11, 1.98, 20.57], [-4.1, 4.11, 20.69], [-4.06, 0.08, 20.84], [-4.06, 2.17, 22.07], [-6.09, 3.85, 22.13], [-2.04, 1.69, 6.68], [-18.29, -5.68, 6.69], [-18.29, -1.08, 6.83], [-18.28, -3.47, 7.83], [-2.04, 4.04, 7.88], [-18.28, -5.78, 9.17], [-2.03, 2.21, 9.42], [-18.28, -1.79, 9.66], [-2.03, 0.32, 10.88], [-18.28, -4.03, 10.91], [-2.03, 5.57, 12.17], [-18.28, -1.84, 12.19], [-2.03, 2.68, 12.22], [-2.03, 0.35, 13.47], [-18.28, -3.98, 13.54], [-18.28, -1.9, 14.78], [-18.28, -5.85, 15.0], [-2.03, 2.12, 15.21], [-2.03, 4.2, 16.46], [-18.28, -0.12, 16.53], [-18.27, -2.47, 17.8], [-2.03, 2.07, 17.83], [-18.3, -5.33, 17.81], [-2.03, 4.24, 19.07], [-18.32, -0.1, 19.06], [-2.02, 1.98, 20.45], [-18.34, -1.82, 20.73], [-0.01, 0.04, 20.82], [-18.22, -3.81, 22.03], [-2.05, 3.81, 22.07], [-16.26, -4.28, 6.68], [-16.26, 0.29, 6.69], [-14.22, -1.08, 6.83], [-14.22, -3.47, 7.83], [-16.25, -1.93, 7.88], [-16.25, 0.19, 9.17], [-16.25, -3.76, 9.42], [-14.22, -1.79, 9.66], [-18.28, 0.32, 10.88], [-14.22, -4.03, 10.91], [-16.25, -0.39, 12.17], [-14.22, -1.84, 12.19], [-16.25, -3.28, 12.22], [-18.28, 0.35, 13.47], [-14.22, -3.98, 13.54], [-14.22, -1.9, 14.78], [-16.25, 0.11, 15.0], [-16.25, -3.84, 15.21], [-16.25, -1.76, 16.46], [-14.22, -0.12, 16.53], [-14.22, -2.46, 17.82], [-16.25, -3.9, 17.78], [-16.23, 0.6, 17.83], [-16.27, -1.71, 19.1], [-14.19, -0.2, 19.22], [-16.38, -3.94, 20.36], [-14.26, -0.59, 21.88], [-16.41, 0.26, 20.65], [-14.25, -2.62, 20.47], [-16.27, -1.99, 21.89], [-17.24, -4.98, 33.75], [-18.25, -2.0, 34.2], [-18.25, -2.0, 30.84], [-17.24, -4.98, 30.66], [-17.26, -4.9, 27.55], [-18.27, -1.92, 27.55], [-18.31, -1.77, 24.2], [-17.31, -4.79, 24.39], [-5.05, -1.0, 33.75], [-6.06, 1.98, 34.2], [-6.07, 1.98, 30.84], [-5.05, -1.01, 30.66], [-5.0, -1.06, 27.58], [-6.04, 1.93, 27.58], [-6.04, 1.83, 24.31], [-4.96, -1.09, 24.48], [-3.02, 2.98, 33.75], [-2.0, -0.01, 34.2], [-2.0, -0.01, 30.84], [-3.02, 2.97, 30.66], [-3.01, 2.98, 27.57], [-1.99, 0.0, 27.52], [-2.03, 0.07, 23.33], [-3.06, 3.02, 24.45], [-11.14, -2.99, 33.75], [-12.16, -0.01, 34.2], [-12.16, -0.01, 30.84], [-11.14, -2.99, 30.66], [-11.15, -3.0, 27.52], [-12.13, -0.0, 27.56], [-12.19, -0.04, 24.24], [-11.25, -3.05, 24.37], [-9.11, 0.99, 33.75], [-8.09, -2.0, 34.2], [-8.1, -2.0, 30.84], [-9.11, 0.98, 30.66], [-9.09, 0.99, 27.52], [-8.09, -2.01, 27.57], [-8.09, -2.04, 24.29], [-9.11, 0.95, 24.34], [-15.2, -1.0, 33.75], [-14.19, -3.99, 34.2], [-14.19, -3.99, 30.84], [-15.2, -1.01, 30.66], [-15.19, -0.98, 27.6], [-14.19, -3.97, 27.53], [-14.23, -3.98, 23.23], [-15.25, -1.02, 24.54]], "largest_force_eV_per_A": 0.022}, "notes_on_the_results": {"warnings": ["The joined cell has rearranged, moving an atom of Cu in CuAl by 2.0 Å, and another search could end elsewhere."]}, "run_times": ["structure search with the learned potential PET-MAD and D3 (198 atoms): 336 s on 16 vCPUs (AMD EPYC).", "r²SCAN+rVV10 relaxation of a slab in our DFT code, 7 runs (48 to 198 atoms): 162 to 2,325 s each on 16 vCPUs (AMD EPYC, Intel Xeon).", "r²SCAN+rVV10 single point of a slab in our DFT code, 3 runs (198 atoms): 337 to 1,020 s each on 60 vCPUs (AMD EPYC, Intel Xeon).", "r²SCAN+rVV10 single point of a slab in our DFT code, 4 runs (48 to 150 atoms): 40 to 519 s each on 16 vCPUs (Intel Xeon)."]}